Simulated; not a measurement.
{"formula": "VIr3In2", "space_group": "P4/mmm", "property": "electric field gradients and quadrupole couplings", "method": {"name": "r²SCAN", "program": "dft", "known_error": "These runs use the DFT code's usual PAW data, as the ground state did."}, "notes": ["The gradients are for atoms at rest. Vzz is the tensor's principal value of largest size. A coupling is the size of eQVzz/h, for the isotope's tabulated quadrupole moment Q (Stone, IAEA, INDC(NDS)-0833, 2021). A site's number counts its element's sites in the structure's order.", "Spin–orbit coupling is left out, which can move the gradients at and beside Ir and In. In our tests it moved some heavy elements' by next to nothing, and Bi's in Bi₂Se₃ by over half.", "The gradients are those of the magnetic state, whose order, uneven filling of the orbitals or slight distortion can give a site a gradient or an asymmetry that the structure's symmetry forbids. Where it makes a site's atoms differ, the largest is given. An NQR line leaves out the hyperfine field of that order, which would split it.", "The remaining notes are on the crystal's structure and ground state.", "r²SCAN can give a metal moments that are too large, or that the real one lacks, and can choose the wrong order."], "caution": "Some of these results are doubtful; see the notes after them.", "values": {"sites": {"V": {"Vzz_1e21_V_per_m2": 1.57, "asymmetry": 0.0, "isotope": "51V", "quadrupole_coupling_size_MHz": 1.98, "highest_NQR_line_MHz": 0.424}, "Ir1": {"Vzz_1e21_V_per_m2": 19.9, "asymmetry": 0.0, "Vzz_axis": "along c", "isotope": "191Ir", "quadrupole_coupling_size_MHz": 393, "highest_NQR_line_MHz": 196}, "Ir2": {"Vzz_1e21_V_per_m2": 5.73, "asymmetry": 0.0, "Vzz_axis": "along c", "isotope": "191Ir", "quadrupole_coupling_size_MHz": 113, "highest_NQR_line_MHz": 56.5}, "In": {"Vzz_1e21_V_per_m2": -6.05, "asymmetry": 0.0, "isotope": "115In", "quadrupole_coupling_size_MHz": 113, "highest_NQR_line_MHz": 18.8}}}, "structure": {"cell": {"a": 2.938, "c": 10.974}, "sites": [["V", "1a", 0, 0, 0], ["Ir", "1d", 0.5, 0.5, 0.5], ["Ir", "2h", 0.5, 0.5, 0.1447], ["In", "2g", 0, 0, 0.328]], "relaxed_in": "r²SCAN", "starting_structure": "a guess, made by putting other elements into a known structure and scaling its cell"}, "ground_state": {"method": "r²SCAN", "program": "dft", "energy_above_hull_meV_per_atom": 138, "magnetic_order": "antiferromagnetic", "kind_of_order_is_decided_in_this_method": false}, "notes_on_the_results": {"notes": ["By Löwdin's projections in the DFT code, Ir1's d orbitals hold 8.24 electrons, and dxy + dx²−y² − (dxz + dyz)/2 − dz² is −0.08, with z along the axis of Vzz; Ir2's d orbitals hold 8.06 electrons, and dxy + dx²−y² − (dxz + dyz)/2 − dz² is −0.15, with z along the axis of Vzz. These counts move charge from anions to cations, so they compare only between sites with like neighbours, and to about 0.03 electron. A positive imbalance makes Vzz more positive, but uneven p orbitals, which aren't counted, often outweigh it.", "The gradient at Ir1 and Ir2 is less sure than the known error says.", "At V and In, a coarser mesh of k-points may change the gradient by up to a quarter, or by 0.04 × 10²¹ V/m² where it is small.", "The remaining notes are on the crystal's structure and ground state.", "The crystal's relaxation moved far from the starting structure.", "The magnetic order is undecided, since the lowest states are too close to rank with confidence."]}, "run_times": {"this_property": ["r²SCAN single point with electric field gradients (12 atoms, 900 k-points, spin-polarised): 3.9 min on 4 vCPUs (Intel Xeon).", "r²SCAN single point with electric field gradients on a coarser k-mesh as a check (12 atoms, 576 k-points, spin-polarised): 2.7 min on 4 vCPUs (Intel Xeon).", "r²SCAN single point (12 atoms, 576 k-points, spin-polarised): 23 s on 16 vCPUs (AMD EPYC).", "Together these used 33 vCPU-minutes."]}}